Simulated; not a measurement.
{"formula": "TmHg3", "space_group": "P6_3/mmc", "property": "plasma frequency and Fermi velocity", "method": {"name": "r²SCAN", "program": "Our DFT code and BoltzTraP2 26.3.1", "known_error": "In our tests on 28 metals, its plasma frequencies missed the measured ones by 13% in the median and were mostly too high, most of all in the magnets Fe and FeSn, at 1.7 and 2.6 times the measured."}, "notes": ["BoltzTraP2 interpolated the bands from 240 irreducible k-points. The sums over the Fermi surface are at 300 K, without spin–orbit coupling. The plasma frequency is Drude's, unscreened. All electrons are taken to have one mean free path λ, which isn't calculated. Correlations that make electrons heavier are left out.", "The remaining notes are on the crystal's structure and ground state.", "Tm is calculated as trivalent, with its 4f electrons held in the core, so their moment and levels are left out. Its PAW file is pslibrary's, regenerated with an added f projector that was set by agreement with VASP.", "The ground state's values with spin–orbit coupling are our DFT code's without it, plus the changes that VASP finds in r²SCAN, since our DFT code can't add it with our PAW files that hold 4f electrons in the core."], "structure": {"cell": {"a": 6.531, "c": 4.911}, "sites": [["Tm", "2c", "1/3", "2/3", 0.25], ["Hg", "6h", 0.8328, 0.6656, 0.25]], "relaxed_in": "r²SCAN", "starting_structure": "a calculated one from the Materials Project"}, "values": {"plasma_frequency_eV": 5.56, "rms_fermi_velocity_1e5_m_per_s": 8.01, "resistivity_times_mean_free_path_1e-16_ohm_m2": 13.3, "lowest_plasma_frequency_eV": 5.29, "highest_plasma_frequency_eV": 5.7, "resistivity_times_mean_free_path_along_best_axis_1e-16_ohm_m2": 12.8, "resistivity_times_mean_free_path_along_worst_axis_1e-16_ohm_m2": 14.3}, "ground_state": {"method": "r²SCAN", "program": "our DFT code", "energy_above_hull_meV_per_atom": 0, "magnetic_order_without_4f_moments": "none"}, "notes_on_the_results": {"notes": ["The plasma frequency is 5.70 eV in the ab plane and 5.29 along c, with a root mean square of 5.56. On their own k-mesh, these sums have 0.42 states per eV and atom at the Fermi level.", "The resistivity times λ is 12.8 × 10⁻¹⁶ Ω m² in the ab plane and 14.3 along c, with a harmonic mean of 13.3."]}, "run_times": {"this_property": ["Our DFT code, r²SCAN single point with band energies, 2 runs (8 atoms, 288 k-points): 18 s (bands at 48 k-points) and 24 s (bands at 112 k-points) on 4 vCPUs (AMD EPYC).", "Our DFT code, r²SCAN single point with band energies, 3 runs (8 atoms, 288 k-points): from 10 s (bands at 240 k-points) to 24 s (bands at 320 k-points) on 16 vCPUs (AMD EPYC), summing to 56 s.", "BoltzTraP2, band interpolation and Boltzmann transport, 3 runs (8 atoms): from 8 s (5 bands, 240 irreducible k-points) to 10 s (6 bands, 48 irreducible k-points) on 4 vCPUs (AMD EPYC), summing to 27 s.", "Together these used 20 vCPU-minutes."]}}